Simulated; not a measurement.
{"formula": "MgPtCuZn", "space_group": "I-4m2", "property": "orbital make-up of the electronic states", "method": {"name": "r²SCAN, with Löwdin's projections of the states", "program": "our DFT code", "known_error": "In our tests on 61 crystals, our DFT code and VASP agreed within 0.05 eV on a centre and 1 point on a share nine times in ten, but another choice of orbitals often changes a share by 10 to 60% of itself, and typically moves a centre by 0.1 eV, or by 0.3 for an early metal's d and 0.7 for a metal's p."}, "notes": ["Our DFT code projects the states on free atoms' orbitals, made orthogonal by Löwdin's method, and our own script averages over energy, so counts and shares are approximate.", "A shell's centre is the mean energy of the middle 80% of its filled states, over all its element's atoms, and its marks are the means around their 10% and 90% points. Its count includes its share of the bonds, so a formally empty shell has one too.", "In our tests against measurement (in arXiv:1505.05245 and arXiv:2007.11150), r²SCAN put the d states of Zn and Cd 1.6 to 3.2 eV too high.", "Energies are from the Fermi level, and states are counted down to −12 eV, or −17 for Zn 3d. A shell may have gaps between its marks, so its centre is a mean and needn't be a level. Weight in a distant band can pull a mark far out, and the centre too.", "Densities of states are of both spins, and are converged to about 5%, except beside narrow peaks and in dips. Those at the Fermi level are averaged over about 0.1 eV, so beside a steep edge they take in its tail.", "These states are calculated without spin–orbit coupling, which would split Pt 5d."], "caution": "Some of these results are doubtful; see the notes after them.", "values": {"filled_shells": {"Pt 5d": {"electrons_per_atom": 9.4, "centre_eV": -3.59, "lower_mark_eV": -5.4, "upper_mark_eV": -2.1}, "Cu 3d": {"electrons_per_atom": 9.8, "centre_eV": -3.21, "lower_mark_eV": -4.4, "upper_mark_eV": -2.4}, "Zn 3d": {"electrons_per_atom": 10.0, "centre_eV": -7.66, "lower_mark_eV": -7.8, "upper_mark_eV": -7.1}}, "states_at_the_fermi_level_per_eV_per_atom": 0.32, "mean_states_per_eV_per_atom_in_ranges_from_the_fermi_level": {"−1.5 to 0 eV": 0.28, "−0.3 to 0 eV": 0.3, "0 to 0.3 eV": 0.33, "0 to 1.5 eV": 0.29}, "shares_at_the_fermi_level_percent": {"Pt 5d": 18, "Cu 3d": 9, "the rest": 73}, "states_at_the_fermi_level_per_eV_per_atom_of_its_element": {"Pt 5d": 0.22, "Cu 3d": 0.12, "Zn 3d": 0.006}}, "structure": {"cell": {"a": 3.928, "c": 7.365}, "sites": [["Mg", "2a", 0, 0, 0], ["Pt", "2c", 0, 0.5, 0.25], ["Cu", "2d", 0, 0.5, 0.75], ["Zn", "2b", 0, 0, 0.5]], "relaxed_in": "r²SCAN", "starting_structure": "a calculated one from the Alexandria database"}, "ground_state": {"method": "r²SCAN", "program": "our DFT code", "energy_above_hull_meV_per_atom": 55, "magnetic_order": "none"}, "notes_on_the_results": {"notes": ["Within 1.5 eV of the Fermi level the density of states, per eV and atom and averaged over about 0.1 eV, is highest (0.37) at the lower end of that range. Within 1.5 eV of the Fermi level it is lowest (0.20) at the upper end of that range.", "The rest of the states lies in shells that aren't named, such as most elements' outer s, or in no orbital, as between the atoms. At the Fermi level it is so large that the named shells are a poor description. Most metals' empty p shells aren't projected on, so their neighbours' counts and shares take in part of that weight."]}, "run_times": {"this_property": ["Our DFT code, r²SCAN single point with density of states (4 atoms, 10×10×10 k-mesh, 19×19×19 k-mesh for the density of states): 34 s on 4 vCPUs (AMD EPYC)."]}}